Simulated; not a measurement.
{"formula": "Sc5AuIn4", "space_group": "P4/mmm", "property": "Bader charges", "method": {"name": "r²SCAN, with Bader's analysis of the density", "program": "our DFT code", "known_error": "In our tests on over 100 crystals, our DFT code's and VASP's mean charges of an element differed by 0.01 e in the median, and by about 0.3 e at most, in perchlorates, where our DFT code's match a calculation with all the electrons."}, "notes": ["Sites are numbered by element in the order of the structure's list, and are given only where an element's atoms differ by 0.05 e or more.", "A Bader charge is not an oxidation state: in a salt it's usually smaller, and in an alloy it also counts how the atoms share the space.", "Our own script averages the atoms' charges, and gives any maximum of the density on a bond between two like atoms of a non-metal or metalloid to those atoms.", "Electrons between the atoms, as in an electride, count as an atom's unless the density has a maximum there.", "The values leave out spin–orbit coupling.", "The remaining notes are on the crystal's structure and ground state.", "r²SCAN can give a metal moments that are too large, or that the real one lacks, and can choose the wrong order."], "caution": "The crystal's structure or ground state is in some doubt; see the notes after the results.", "structure": {"cell": {"a": 3.268, "c": 20.447}, "sites": [["Sc", "1a", 0, 0, 0], ["Sc", "2g", 0, 0, 0.208], ["Sc", "2g", 0, 0, 0.4143], ["Au", "1d", 0.5, 0.5, 0.5], ["In", "2h", 0.5, 0.5, 0.1041], ["In", "2h", 0.5, 0.5, 0.3112]], "relaxed_in": "r²SCAN", "starting_structure": "a calculated one from the Alexandria database"}, "values": {"mean_charges_e": {"Sc": 1.35, "Au": -1.69, "In": -1.27}, "charges_of_unlike_sites_e": {"Sc1": 1.28, "Sc2": 1.27, "Sc3": 1.47}, "mean_basin_volumes_Å3": {"Sc": 13.2, "Au": 27.6, "In": 31.1}}, "ground_state": {"method": "r²SCAN", "program": "our DFT code", "energy_above_hull_meV_per_atom": 23, "magnetic_order": "antiferromagnetic", "kind_of_order_is_decided_in_this_method": false}, "notes_on_the_results": {"notes": ["The remaining notes are on the crystal's structure and ground state.", "The magnetic order is undecided, since the lowest states are too close to rank with confidence."]}, "run_times": {"this_property": ["Our DFT code, r²SCAN single point with Bader charges (20 atoms, 242 k-points, spin-polarised): 51 s on 16 vCPUs (AMD EPYC)."]}}